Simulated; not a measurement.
{"series": "Pt(CH2CHCH2)*, on the clean faces of conductors", "what_changes": "the face", "about": "These values are gathered from the members' own records, and the series may have further members that aren't given here. A pair of members is compared in the methods that have both. The methods disagree on it if two put it in opposite orders, each by more than any stated margin, and it's otherwise too close to tell if one is within that margin. Signs are counted likewise. A percentage is null where the mean size is within the margin. Agreement between methods doesn't show that they're right.", "quantities": [{"quantity": "the energy of Pt(solid) + 3 CH4(g) → Pt(CH2CHCH2)* + 3.5 H2(g), in eV", "methods_and_checks": ["Plane-wave PAW DFT. rev-vdW-DF2 made the structures and vibrations, from starts that learned potentials proposed, and r²SCAN+rVV10, optB88-vdW and RPBE are single points on those structures. optB88-vdW is close kin to rev-vdW-DF2, so their agreement shows little, and RPBE has no dispersion, so it binds large fragments too weakly. A star marks what is adsorbed. Each fragment is alone in its cell on a clean face, where a film that grows is crowded and rough. Energies are electronic, with no zero-point energy unless they say so. Against 9 binding energies of H, O and small molecules on Ru, Rh and Ir, derived from measurements, the mean absolute error was 0.33 eV (29% of the mean size) in rev-vdW-DF2, 0.49 (43%) in r²SCAN+rVV10, 0.33 (29%) in optB88-vdW and 0.29 (25%) in RPBE. In rev-vdW-DF2, all of them were too strong. RPBE's error is mostly that of NH₃ and two alkanes, which it binds too weakly or not at all. In rev-vdW-DF2, 7 differences between them of over 0.2 eV (0.61 on average) were 25% off, and 100% had the right sign. So rev-vdW-DF2 missed our pass mark (0.2 eV and 25%, with differences under 50% off and 85% right in sign). Trends between faces are barely tested. No measured case had a halogen, a precursor or a large ligand, or was on Mo or a compound. In all 26 whole reactions that were checked against tabulated enthalpies (of metal halides, carbonyls and RuO₄), all four methods put the way from the gaseous precursor to the film too far uphill, by a mean 1.6 to 1.9 eV a molecule (47% to 57% of the mean size). Their spread doesn't show this error, and how it's shared among the steps is unknown."], "members": [{"member": "Pt(111)", "rev-vdW-DF2": 2.45, "r²SCAN+rVV10": 2.55, "optB88-vdW": 2.4, "RPBE": 3.37}, {"member": "PtSi(011)", "rev-vdW-DF2": 1.88, "r²SCAN+rVV10": 1.94, "optB88-vdW": 1.89, "RPBE": 2.69}], "agreement": {"margin": 0.05, "all methods but RPBE": {"on_each_member's_sign": {"agree": 2, "disagree": 0}, "on_each_pair's_order": {"agree": 1, "disagree": 0}}, "all methods": {"on_each_member's_sign": {"agree": 2, "disagree": 0}, "on_each_pair's_order": {"agree": 1, "disagree": 0}}, "r²SCAN+rVV10 against rev-vdW-DF2": {"on_each_member's_sign": {"agree": 2, "disagree": 0}, "on_each_pair's_order": {"agree": 1, "disagree": 0}, "mean_difference": 0.08, "mean_absolute_difference_as_percent_of_the_mean_size": 3.7, "mean_absolute_difference_in_changes_between_members_as_percent_of_their_mean_size": 7.0}, "optB88-vdW against rev-vdW-DF2": {"on_each_member's_sign": {"agree": 2, "disagree": 0}, "on_each_pair's_order": {"agree": 1, "disagree": 0}, "mean_difference": -0.02, "mean_absolute_difference_as_percent_of_the_mean_size": 1.4, "mean_absolute_difference_in_changes_between_members_as_percent_of_their_mean_size": 10.5}, "RPBE against rev-vdW-DF2": {"on_each_member's_sign": {"agree": 2, "disagree": 0}, "on_each_pair's_order": {"agree": 1, "disagree": 0}, "mean_difference": 0.865, "mean_absolute_difference_as_percent_of_the_mean_size": 40.0, "mean_absolute_difference_in_changes_between_members_as_percent_of_their_mean_size": 19.3}}}]}